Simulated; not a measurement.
{"formula": "HgCd2O3", "space_group": "Imm2", "property": "a calculation that gave no result", "of": {"calculation": "the electrons' response", "settings": {"functional": "hse06"}}, "method": {"name": "the electrons' response in HSE06, for the crystal as relaxed in r²SCAN", "program": "dft"}, "notes": ["The remaining notes are on the crystal's structure and ground state.", "The ground state's two gaps alone don't show whether spin–orbit coupling has inverted the bands."], "caution": "The crystal's structure or ground state is in some doubt; see the notes after the results.", "structure": {"cell": {"a": 3.616, "b": 10.871, "c": 5.12}, "sites": [["Hg", "2a", 0, 0, 0], ["Cd", "4d", 0, 0.3329, 0.0072], ["O", "2b", 0, 0.5, 0.7689], ["O", "4d", 0, 0.1714, 0.7496]], "relaxed_in": "r²SCAN", "starting_structure": "a calculated one from the Alexandria database"}, "ground_state": {"method": "r²SCAN", "program": "dft", "energy_above_hull_meV_per_atom": 136, "magnetic_order": "none"}, "notes_on_the_results": {"notes": ["The hybrid's run starts from a semilocal one with whole bands filled, and that did not reach self-consistency, as can happen where it has no gap.", "The remaining notes are on the crystal's structure and ground state.", "Another structure of this formula, one from Alexandria in space group R-3m, lies 130 meV per atom below the crystal.", "The ground state's bands, in r²SCAN, touch or overlap only slightly, and that functional can close a real gap."]}, "run_times": {"this_calculation": ["HSE06 single point (6 atoms, 72 k-points): 27 s on 16 vCPUs (Intel Xeon).", "HSE06 DFPT permittivity and Born charges with their ground state, with its SCF unconverged, 2 runs (6 atoms, 72 k-points): 30 to 36 s each on 16 vCPUs (Intel Xeon).", "Together these used 25 vCPU-minutes."]}}